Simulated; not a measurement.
{"formula": "PdTiO4", "space_group": "I4_1md", "property": "point defect", "of": {"defect": "Ti on Pd's site"}, "method": {"name": "r²SCAN supercell at one k-point, searched from several starting structures in PBEsol, corrected for its size, and set against HSE06's band edges", "program": "VASP 6.6.1, with our DFT code for the band edges and the permittivity, and pydefect 0.10.1 for the correction"}, "notes": ["Charges from +2 to −2 were calculated, in a supercell of 96 atoms whose images lie 11.0 Å apart. There, at one mean-value k-point, away from Γ, VASP relaxed 16 defect structures with PBEsol, and then, with r²SCAN, the best at each charge that the defect held. A relaxation stops, often at its first step in the second functional, once it is predicted to gain under 4 meV more in the first or 8 meV in the second, and that gain is counted. One that runs out of steps may have up to 50 meV left. The size correction (after Kumagai and Oba) uses a static permittivity of 30 to 51 by axis.", "Where Ti has a partly filled d or f shell, its levels are less sure, since r²SCAN misplaces such a shell.", "An electron that might trap itself beside it wasn't sought. Only the nearest neighbours are listed, so longer bonds may be left out."], "caution": "Some of these results are doubtful; see the notes after them.", "structure": {"cell": {"a": 6.477, "c": 6.044}, "sites": [["Pd", "4a", 0, 0, 0], ["Ti", "4a", 0, 0, 0.4919], ["O", "8b", 0, 0.305, 0.5038], ["O", "8b", 0, 0.306, 0.99]], "relaxed_in": "r²SCAN", "starting_structure": "a calculated one from the Alexandria database"}, "values": {"stable_charges": null, "transition_levels": null, "formation_energy_with_fermi_level_at_valence_band_top_eV": null, "formation_energy_with_fermi_level_in_mid_gap_eV": null}, "ground_state": {"method": "r²SCAN", "program": "our DFT code", "energy_above_hull_meV_per_atom": 27, "magnetic_order": "none"}, "notes_on_the_results": {"notes": ["The band edges are HSE06's, by our DFT code, 2.2 eV apart. Aligned by the mean electrostatic potential, HSE06's valence-band top lies 0.95 eV below r²SCAN's, and its conduction-band bottom 0.40 eV above r²SCAN's, whose gap is 0.81 eV with the supercell's settings. Unless it is said below, a deep level stays put while those edges move, so its depth changes by that edge's shift.", "The defect's levels aren't settled, since the search for a trapped hole found only one that has at most a quarter of its orbital on any one atom, and whose depth this method can't give.", "What follows is what came out all the same, and none of it is settled. The states that are counted give no level in the gap.", "At a charge of 0, it has 6 O at 1.92 to 1.99 Å, where Pd had 6 O at 1.98 to 2.01 Å.", "At a charge of +2 it can rearrange, but the best such structure that was found misses being stable by 0.29 eV where it comes nearest: it has 6 O at 1.82 to 2.00 Å, where Pd had 6 O at 1.98 to 2.01 Å, and lies 0.3 Å off the site, and two O have formed a bond of 1.56 Å.", "Formation energy, not settled: 0.04 eV with the Fermi level in mid-gap (0.04 eV at the valence-band top and 0.04 eV at the conduction-band bottom), with chemical potentials, counted from the elements at 0 K, of −9.69 eV for Ti and −1.06 eV for Pd, in equilibrium with solid PdO₂ (structure by analogy), solid TiO₂ from the Materials Project and solid Pd₂O₃ from OQMD. By these energies the crystal can't form from O₂ at 1000 K and 1 bar (−1.10 eV for O), so, of the growths that its competing phases allow, the one that needs the least of that gas is taken, whether or not it is the best. These energies put the crystal 27 meV per atom above its competing phases of other formulas, which is within the functional's error, so it is taken as level with them, which narrows the chemical potentials' range or fixes them.", "These further numbers aren't settled. At a charge of +1 the search for a trapped hole found one that is bound by 0.04 eV, but only 18% of it lies on its leading atom. The distortion that traps the hole costs 0.30 eV, so that its light would peak at 1.82 eV.", "The remaining notes are on the crystal's structure and ground state.", "In our tests on compounds of Rh, Ir, Pd, Pt or Au with oxygen or a halogen, so narrow a gap in r²SCAN was typically 45 to 65% narrower than HSE06's, which may itself be too wide."], "on_the_method": {"known_error": "This sort of defect wasn't checked systematically, but donors' levels deeper than 0.1 eV were 0.4 eV from measured ones on average, and anion vacancies' 0.6 eV; formation energies were 0.5 eV off for Schottky and Frenkel pairs, nearly all in halides, and a like calculation of neutral oxygen vacancies was 0.8 eV off."}}, "run_times": {"this_property": ["Our DFT code, r²SCAN single point (12 atoms, 72 k-points): 9 s on 4 vCPUs (Intel Xeon).", "Our DFT code, HSE06 single point with band energies (12 atoms, 5×5×5 k-mesh, bands at 5 k-points): 54 s on 16 vCPUs (Intel Xeon).", "Our DFT code, r²SCAN single point with band energies (12 atoms, 192 k-points, bands at 4 k-points): 11 s on 4 vCPUs (Intel Xeon).", "Our DFT code, r²SCAN DFPT Γ-point phonons, permittivity and Born charges with their ground state (12 atoms, 192 k-points, further k-points of its own for the field's response): 56 s on 16 vCPUs (Intel Xeon).", "pydefect, finite-size charge corrections, 19 runs: 2 to 4 s each on 4 vCPUs, summing to 44 s.", "Its runs, timed or not, include those on the perfect crystal, and any on an element, but not those behind its hull of competing phases."]}}